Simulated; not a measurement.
{"formula": "BP", "space_group": "P6_3mc", "property": "point defect", "of": {"defect": "interstitial B"}, "method": {"name": "HSE06 supercell at one k-point, with the atoms held where r²SCAN left them after a search in PBEsol, and corrected for its size", "program": "VASP 6.6.1, with our DFT code for the band gap and the permittivities, our DFT code for the step to the valence-band top, and pydefect 0.10.1 for the correction", "known_error": "This sort of defect wasn't checked systematically, but donors' levels deeper than 0.1 eV were 0.3 eV from measured ones on average, and anion vacancies' 0.5 eV. Any check of this hybrid's levels against measurement, here or in the notes, used r²SCAN's step from the supercell's highest filled level to the valence-band top. None was repeated with the hybrid's own step, which is used here. That step is calculated in our DFT code, and is taken to be the same in VASP."}, "notes": ["Only the nearest neighbours are listed, so longer bonds may be left out.", "The remaining notes are on the crystal's structure and ground state.", "A real form can lie above another if it is made at high pressure or temperature. DFT can also misrank two forms, as r²SCAN puts rutile above anatase, and hcp Co above bcc.", "The gap in r²SCAN is typically 20 to 30% too narrow, by our tests."], "values": {"host_band_gap_eV": 1.71, "stable_charges": [1, -1], "further_charges_may_be_stable": true, "transition_levels": [{"charges": "+1/-1", "above_valence_band_eV": 0.97, "below_conduction_band_eV": 0.74}]}, "structure": {"cell": {"a": 3.191, "c": 5.295}, "sites": [["B", "2b", "1/3", "2/3", 0], ["P", "2b", "1/3", "2/3", 0.3742]], "relaxed_in": "r²SCAN", "starting_structure": "a calculated one from the Materials Project"}, "ground_state": {"method": "r²SCAN", "program": "our DFT code", "energy_above_hull_meV_per_atom": 14, "magnetic_order": "none"}, "notes_on_the_results": {"notes": ["Charges from +3 to −3 were calculated, in a supercell of 72 atoms whose images lie 9.6 Å apart. There, at one mean-value k-point, away from Γ, VASP relaxed about 36 defect structures with PBEsol, and then, with r²SCAN, the best at each charge that the defect held. A relaxation stops, often at its first step in the second functional, once it is predicted to gain under 4 meV more in the first or 8 meV in the second, and that gain is counted. One that runs out of steps may have up to 50 meV left. The size correction (after Kumagai and Oba) uses a static permittivity of 8.6 to 9.1 by axis.", "VASP then ran HSE06 on seven of the defect's structures and on the perfect cell, with the atoms held. Those are the states that were stable in r²SCAN or might become so, and the hybrid hasn't tested any other charge. The valence-band top is the perfect cell's highest level, moved by HSE06's own step from its k-point to the true top, and the gap of 1.7 eV is HSE06's by our DFT code. The step from the perfect cell's highest filled level to the valence-band top is 0.58 eV, by two HSE06 runs in our DFT code on r²SCAN's structures: the perfect supercell at its one k-point, and the crystal's own cell on a k-mesh. Having only one k-point shifts that level, usually downwards through the exact exchange, and counting the step from it cancels that error.", "As the Fermi level rises through the gap, the defect's charge goes from +1 to −1. (+1/−1) lies 0.97 eV above the valence-band top and 0.74 eV below the conduction-band bottom. It takes more than one electron at once, but there the charge 0 lies 0.03 eV higher, so near that a negative U isn't shown.", "At a charge of +1, it has 3 B at 1.77 to 1.88 Å and 3 P at 1.89 to 1.98 Å. At a charge of −1, it has 2 B at 1.63 to 1.66 Å and 1 P at 1.78 Å, and one P atom has moved 1.0 Å away from it.", "With self-interaction taken out, the study in r²SCAN traps an electron 0.71 eV from the conduction-band bottom, at a charge of 0. Methods can differ by half an eV or more on such a carrier, even on one structure.", "The search started with this B in the crystal's open spaces, in a bond, and sharing a site with an atom of each element, though the outermost charges may have begun only in the open spaces. Where that left a charge with several likely forms, r²SCAN relaxed each, and chose among them. At +2 and 0 the hybrid was also run on a form or spin that lay a little higher, and took the lower by its own energies. A lower form that none of the starts leads to isn't ruled out.", "The remaining notes are on the crystal's structure and ground state.", "The crystal lies 14 meV per atom above another structure of this formula, a measured one (COD 9008835) in space group F-43m."]}, "run_times": {"this_property": ["Our DFT code, r²SCAN single point (4 atoms, 245 k-points): 3 s on 4 vCPUs (Intel Xeon 6975P-C).", "Our DFT code, HSE06 single point with band energies (4 atoms, 405 k-points, bands at 1 k-point): 20 s on 16 vCPUs (Intel Xeon).", "Our DFT code, r²SCAN single point with band energies (4 atoms, 486 k-points, bands at 4 k-points): 3 s on 4 vCPUs (Intel Xeon 6975P-C).", "Our DFT code, r²SCAN DFPT Γ-point phonons, permittivity and Born charges with their ground state (4 atoms, 405 k-points, further k-points of its own for the field's response): 23 s on 4 vCPUs (Intel Xeon).", "pydefect, finite-size charge corrections, 55 runs: 2 to 4 s each on 4 vCPUs, summing to 2.4 min.", "Our DFT code, HSE06 single point of the perfect supercell for the step to the valence-band top (72 atoms, 1 k-point): 15 s on 16 vCPUs (Intel Xeon).", "Our DFT code, HSE06 single point with band edges for the step to the valence-band top (4 atoms, 405 k-points): 10 s on 16 vCPUs (Intel Xeon).", "Its runs, timed or not, include those on the perfect crystal, and the semilocal search for the defect's structures."]}}